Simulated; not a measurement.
{"formula": "Cu2CdSnTe3S", "space_group": "Cm", "property": "point defect", "of": {"defect": "Co on Sn's site"}, "method": {"name": "r²SCAN+rVV10 supercell at one k-point, searched from several starting structures in PBEsol, corrected for its size, and set against HSE06's band edges", "program": "VASP 6.6.1, with our DFT code for the band edges and the permittivity, and pydefect 0.10.1 for the correction", "known_error": "Twenty-nine levels of Ti to Cu, nearly all in tetrahedral semiconductors, were 0.2 eV from measured ones on average, but both in gaps of over 3.5 eV were 0.8 too high; formation energies were 0.5 eV off for Schottky and Frenkel pairs, nearly all in halides, and a like calculation of neutral oxygen vacancies was 0.8 eV off."}, "notes": ["Only the nearest neighbours are listed, so longer bonds may be left out.", "The remaining notes are on the crystal's structure and ground state.", "The ground state's two gaps alone don't show whether spin–orbit coupling has inverted the bands.", "r²SCAN+rVV10 puts Cu's and Ag's filled d levels too high, so such a compound's gap is typically 0.6 to 1.1 eV too narrow, and can close."], "caution": "Some of these results are doubtful; see the notes after them.", "values": {"host_band_gap_eV": 0.73, "stable_charges": [0, -1, -2], "further_charges_may_be_stable": true, "transition_levels": [{"charges": "0/-1", "above_valence_band_eV": null, "below_conduction_band_eV": null}, {"charges": "-1/-2", "above_valence_band_eV": 0.6, "below_conduction_band_eV": 0.12}], "formation_energy_with_fermi_level_at_valence_band_top_eV": {"0": 1.34, "-1": 1.45, "-2": 2.05}, "formation_energy_with_fermi_level_in_mid_gap_eV": 1.08, "growth_for_these_energies": {"favours_the_defect": "most", "chemical_potentials_from_elements_at_0_K_eV": {"Co": -0.3, "Sn": -0.35}, "in_equilibrium_with": ["the phases into which the crystal would decompose, in its place", "elemental Cu", "solid SnTe from the Materials Project", "solid Cu₃SnS₄ from Alexandria", "solid Cu₅Sn₂Te₇ from the Materials Project", "solid CuCo₂S₄ from the Materials Project"]}, "unpaired_electrons": {"0": 3, "-1": 4, "-2": 3}}, "structure": {"cell": {"a": 8.544, "b": 8.569, "c": 7.3, "beta": 125.2}, "sites": [["Cu", "4b", 0, 0.2241, 0], ["Cd", "2a", 0.4687, 0, 0.4588], ["Sn", "2a", 0.0053, 0, 0.4693], ["Te", "2a", 0.6062, 0, 0.1873], ["Te", "4b", 0.1336, 0.25, 0.763], ["S", "2a", 0.101, 0, 0.2046]], "relaxed_in": "r²SCAN+rVV10", "starting_structure": "a calculated one from the Open Quantum Materials Database"}, "ground_state": {"method": "r²SCAN+rVV10", "program": "our DFT code", "energy_above_hull_meV_per_atom": 32, "magnetic_order": "none"}, "notes_on_the_results": {"notes": ["Charges from +1 to −3 were calculated, in a supercell of 48 atoms whose images lie 11.3 Å apart. There, at one mean-value k-point, away from Γ, VASP relaxed 25 defect structures with PBEsol, and then, with r²SCAN+rVV10, the best at each charge that the defect held. A relaxation stops, often at its first step in the second functional, once it is predicted to gain under 4 meV more in the first or 8 meV in the second, and that gain is counted. One that runs out of steps may have up to 50 meV left. The size correction (after Kumagai and Oba) uses a static permittivity of 12.5 to 14.3 by axis, from our DFT code's perturbation theory with r²SCAN. That functional gives this crystal a direct gap of only 0.22 eV, so the permittivity is a rough one, from a coarse k-mesh that avoids the points of high symmetry.", "Aligned by the mean electrostatic potential, HSE06's valence-band top lies 0.44 eV below r²SCAN+rVV10's, and its conduction-band bottom 0.11 eV above r²SCAN+rVV10's, whose gap is 0.18 eV with the supercell's settings. These values leave out spin–orbit coupling, which narrows the ground state's gap by 0.08 eV. Unless it is said below, a deep level stays put while those edges move, so its depth changes by that edge's shift.", "At a charge of 0 the hole has a wide orbital made of the band's own states, so that hole's energy is counted from the valence-band top, and moves with it from r²SCAN to HSE06. It isn't clear whether one of its orbitals shifts with a band edge from r²SCAN to HSE06, which leaves its donor level and its acceptor level unsettled.", "At a charge of −1, with four unpaired electrons and 67% of the atoms' spin on one Co, it has 1 S at 2.24 Å and 3 Te at 2.57 Å, where Sn had 1 S at 2.49 Å and 3 Te at 2.78 Å. At a charge of −2, with three unpaired electrons and 85% of the atoms' spin on one Co, it has 1 S at 2.25 Å and 3 Te at 2.60 Å, where Sn had 1 S at 2.49 Å and 3 Te at 2.78 Å. At a charge of 0, with three unpaired electrons and 80% of the atoms' spin on one Co, it has 1 S at 2.23 Å and 3 Te at 2.56 Å, where Sn had 1 S at 2.49 Å and 3 Te at 2.78 Å.", "These energies put the crystal 32 meV per atom above its competing phases of other formulas, so it is taken as level with them, which narrows the chemical potentials' range or fixes them.", "Where Co has a partly filled d or f shell, its levels are less sure, since r²SCAN misplaces such a shell. That near the conduction-band bottom, and at so high a charge, (−1/−2) may not lie in the gap at all, given the error of the correction for the cell's size.", "These numbers aren't settled, and are only for information. With the Fermi level at the valence-band top, the formation energy came out at 2.03 eV at a charge of +1. Counted from the valence-band top, the runs put the level (0/−1) at 0.10 eV."]}, "run_times": {"this_property": ["Our DFT code, r²SCAN single point, 2 runs (8 atoms): 8 s (45 k-points) and 16 s (180 k-points) on 4 vCPUs (AMD EPYC).", "Our DFT code, r²SCAN single point with band energies (8 atoms, 5×5×5 k-mesh, bands at 172 k-points): 20 s on 16 vCPUs (AMD EPYC).", "Our DFT code, r²SCAN single point with band energies, 2 runs (8 atoms, 5×5×5 k-mesh): 13 s (bands at 10 k-points) and 15 s (bands at 15 k-points) on 4 vCPUs (AMD EPYC).", "Our DFT code, HSE06 single point with band energies, 2 runs (8 atoms, 75 k-points): 96 s (bands at 5 k-points) and 2.2 min (bands at 3 k-points) on 16 vCPUs.", "Our DFT code, HSE06 single point (8 atoms, 75 k-points): 1.9 min on 16 vCPUs (Intel Xeon).", "Our DFT code, r²SCAN single point with band energies (8 atoms, 100 k-points, bands at 4 k-points): 23 s on 4 vCPUs (Intel Xeon 6975P-C).", "Our DFT code, r²SCAN DFPT permittivity and Born charges with their ground state (8 atoms, 45 k-points): 7.6 min on 4 vCPUs (AMD EPYC 9R45).", "Our DFT code, r²SCAN DFPT Γ-point phonons with their ground state (8 atoms, 45 k-points): 41 min on 4 vCPUs (Intel Xeon 6975P-C).", "pydefect, finite-size charge corrections, 26 runs: 1 to 3 s each on 4 vCPUs (AMD EPYC), summing to 64 s.", "Its runs, timed or not, include those on the perfect crystal, and any on an element, but not those behind its hull of competing phases."]}}